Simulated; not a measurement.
{"formula": "AlPO4", "space_group": "I-4", "property": "Pockels effect", "method": {"name": "r²SCAN perturbation theory for χ⁽²⁾, the Raman tensors, the Born charges and the vibrations at Γ, in a clamped cell at 0 K and at low optical frequency", "program": "The DFT code for χ⁽²⁾, the Raman tensors and the refractive indices for the vibrations, the Born charges and the clamped permittivity for the crystal's structure, with our own scripts for combining those by Veithen, Gonze and Ghosez's formula", "known_error": "In our tests on ten bulk crystals with gaps over 1.5 eV in r²SCAN, a main entry was typically 16% from the measured one and 0.6 to 1.3 times it, but three or four times off against films of AlN and GaN, and other entries were rougher."}, "notes": ["r is in Voigt's notation, with x, y and z along a, b and c. Symmetry gives the entries that aren't listed, and all change sign in the inverted crystal.", "Each largest value is over all polarisations of the light and directions of the field. The field's sense, which isn't given, is the one that makes r positive, and its parts' signs follow that.", "A field E changes the refractive index n by −n³rE/2.", "The remaining notes are on the crystal's structure and ground state.", "A real form can lie above another if it is made at high pressure or temperature. DFT can also misrank two forms, as r²SCAN puts rutile above anatase, and hcp Co above bcc.", "The gap in r²SCAN is typically 20 to 30% too narrow, by our tests."], "caution": "The crystal's structure or ground state is in some doubt; see the notes after the results.", "values": {"largest_r_pm_per_V": 0.57, "largest_n3r_pm_per_V": 1.73, "largest_n3r_over_the_permittivity_along_the_field_pm_per_V": 0.47, "of_the_largest_r": {"light_polarised": "at θ = 54° from z and φ = 30° from x", "field": "at θ = 57° from z and φ = 55° from x", "electrons_part_pm_per_V": 0.43, "ions_part_pm_per_V": 0.13, "clamped_permittivity_along_the_field": 3.65, "vibrations_that_give_most": [{"frequency_cm-1": 127, "part_pm_per_V": 0.22, "kinetic_energy": "98% on O"}, {"frequency_cm-1": 1113, "part_pm_per_V": -0.12, "kinetic_energy": "69% on O and 30% on P"}, {"frequency_cm-1": 477, "part_pm_per_V": 0.11, "kinetic_energy": "85% on O"}]}, "r_pm_per_V": {"r41": -0.5, "r63": -0.41, "r13": -0.24, "r51": -0.05}, "electrons_parts_pm_per_V": {"r41": -0.37, "r63": -0.37, "r13": -0.11, "r51": -0.11}, "ions_parts_pm_per_V": {"r41": -0.13, "r63": -0.04, "r13": -0.12, "r51": 0.07}, "refractive_indices_for_light_polarised": {"across c": 1.449, "along c": 1.452}}, "measured": ["Measured on AlPO4 (berlinite, P3121): refractive index 1.524 (single crystal, at 589 nm, in the basal plane, synthetic).", "Measured on AlPO4 (quartz type, P3121): refractive index 1.53 (at 589 nm, along c).", "Measured on AlPO4 (phase not stated): refractive index 1.5088 (single crystal, at 1600 nm, in the basal plane, 298 K).", "Measured on AlPO4 (berlinite, P3121): refractive index 1.529 (at 589 nm, along c).", "Measured on AlPO4 (rhombohedral): refractive index 1.5247 (single crystal, at 589 nm, in the basal plane, 298 K).", "Measured on AlPO4 (phase not stated): refractive index 1.5465 (single crystal, at 400 nm, along c, 298 K)."], "structure": {"cell": {"a": 5.003, "c": 7.388}, "sites": [["Al", "2a", 0, 0, 0], ["P", "2c", 0, 0.5, 0.25], ["O", "8g", 0.0995, 0.2696, 0.1323]], "relaxed_in": "r²SCAN", "starting_structure": "a calculated one from the Materials Project"}, "ground_state": {"method": "r²SCAN", "program": "dft", "energy_above_hull_meV_per_atom": 7, "magnetic_order": "none"}, "notes_on_the_results": {"notes": ["The electrons' response keeps r²SCAN's own gap, which is about 6.5 eV on its k-mesh, though a mesh can miss the band edges. The cell is clamped, as above its acoustic resonances, so the part that a piezoelectric strain adds is left out.", "The product n³r is largest for about the same light and field as r.", "The ratio of n³r to the clamped permittivity along the field is largest for about the same light and field as r.", "The structure was relaxed with older ones. The vibrations and the Born charges have the older ones too.", "The remaining notes are on the crystal's structure and ground state.", "The crystal lies 7 meV per atom above another structure of this formula, a measured one (COD 9010367) in space group P3_121."]}, "run_times": {"this_property": ["r²SCAN DFPT Γ-point phonons, permittivity and Born charges with their ground state (6 atoms, 5×5×5 k-mesh, further k-points of its own for the field's response): 17 s on 16 vCPUs (Intel Xeon).", "r²SCAN DFPT Raman tensors and χ⁽²⁾ with their ground state (6 atoms, 3×3×3 k-mesh, further k-points of its own for the field's response): 14 s on 16 vCPUs (Intel Xeon).", "Together these used 8.3 vCPU-minutes."]}}